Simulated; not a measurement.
{"formula": "Ge5Te4S", "space_group": "Imm2", "property": "effective masses", "method": {"name": "r²SCAN+rVV10 without spin–orbit coupling or phonons, as the bare bands' conductivity masses, averaged over each edge's carriers at 300 K", "program": "The DFT code and BoltzTraP2 26.3.1", "known_error": "In our tests against HSE06 with spin–orbit coupling, r²SCAN's mean masses were 8% off for the electrons of 12 semiconductors and 13% off for the holes of nine, which were mostly too light."}, "notes": ["A carrier's mass is the harmonic mean over directions.", "The distance to the next band is the least at one k-point, among the states within 0.1 eV of the edge.", "Spin–orbit coupling on its heavy atoms can change the masses markedly.", "Coordinates of k are in the reciprocal axes of the conventional cell.", "The remaining notes are on the crystal's structure and ground state.", "The ground state's two gaps alone don't show whether spin–orbit coupling has inverted the bands."], "caution": "The crystal's structure or ground state is in some doubt; see the notes after the results.", "structure": {"cell": {"a": 4.071, "b": 29.228, "c": 4.345}, "sites": [["Ge", "2a", 0, 0, 0], ["Ge", "4d", 0, 0.1998, 0.0629], ["Ge", "4d", 0, 0.4053, 0.0679], ["Te", "4d", 0, 0.0991, 0.1327], ["Te", "4d", 0, 0.3022, 0.1304], ["S", "2b", 0, 0.5, 0.1507]], "relaxed_in": "r²SCAN+rVV10", "starting_structure": "a calculated one from the Alexandria database"}, "values": {"electron_mass_mₑ": 0.38, "electron_masses_by_direction_mₑ": {"along a": 0.3, "along b": 0.44, "along c": 0.45}, "electron_density_of_states_mass_mₑ": 0.98, "effective_density_of_conduction_states_at_300_K_per_cm3": 2.4e+19, "conduction_bottom_at": "near k = (0.05, 1, 0.47)", "distance_to_the_next_conduction_band_eV": 0.09, "hole_mass_mₑ": 0.15, "hole_masses_by_direction_mₑ": {"along a": 0.097, "along c": 0.14, "along b": 0.56}, "hole_density_of_states_mass_mₑ": 0.27, "effective_density_of_valence_states_at_300_K_per_cm3": 3.6e+18, "valence_top_at": "near k = (0, 1, 0.39)", "distance_to_the_next_valence_band_eV": 0.27}, "ground_state": {"method": "r²SCAN+rVV10", "program": "dft", "energy_above_hull_meV_per_atom": 73, "magnetic_order": "none"}, "notes_on_the_results": {"notes": ["The interpolation failed our checks on a uniform k-mesh of 200 points, so these masses are from one of 675, with any finer points near the band edges.", "The remaining notes are on the crystal's structure and ground state.", "In r²SCAN+rVV10, a gap as narrow as this crystal's is often half the real one, or less."]}, "run_times": {"this_property": ["r²SCAN+rVV10 single point with band energies, 12 runs (10 atoms, 120 k-points): from 18 s (bands at 49 k-points) to 88 s (bands at 704 k-points) on 16 vCPUs (AMD EPYC), summing to 10 min.", "r²SCAN+rVV10 single point with band energies, 2 runs (10 atoms, 120 k-points, bands at 1 k-point): 31 to 34 s each on 4 vCPUs (AMD EPYC).", "BoltzTraP2, band interpolation and Boltzmann transport (10 atoms, 8 bands, 778 irreducible k-points): 30 s on 4 vCPUs (AMD EPYC).", "BoltzTraP2, band interpolation and Boltzmann transport (10 atoms, 8 bands, 2,273 irreducible k-points): 3.1 min on 32 vCPUs (AMD EPYC).", "Together these used 4.5 vCPU-hours."]}}